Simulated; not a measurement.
{"formula": "K2NiP2O6", "space_group": "R-3m", "property": "orbital make-up of the electronic states", "method": {"name": "r²SCAN+U (U = 2.4 eV on Ni), with Löwdin's projections of the states", "program": "our DFT code", "known_error": "In our tests on eleven compounds of Cr to Ni, VASP's U, which acts on other orbitals than our DFT code's, gave the d states 1 to 9 points more of the valence edge, in one made the lowest empty state another band's, and moved the d states' centre up by up to 0.4 eV and the anion's p down by up to 0.6 in the five where those were compared, while another choice of orbitals often changes a share by 10 to 60% of itself."}, "notes": ["Our DFT code projects the states on free atoms' orbitals, made orthogonal by Löwdin's method, and our own script averages over energy, so counts and shares are approximate.", "A shell's centre is the mean energy of the middle 80% of its filled states, over all its element's atoms, and its marks are the means around their 10% and 90% points. Its count includes its share of the bonds, so a formally empty shell has one too.", "What a shell has below the lowest energy that is counted, as in the 2s bands of N, O and F, is left out, so its count can be short.", "Energies are from the valence-band top, and states are counted down to −12 eV, or −17 for K 3p. A shell may have gaps between its marks, so its centre is a mean and needn't be a level. Weight in a distant band can pull a mark far out, and the centre too.", "The U lowers the filled states of the shell that it acts on and raises the empty ones, so these figures depend on its size.", "The shares of the highest filled and the lowest empty state are means over any states that are degenerate with them. Those within 0.3 eV can differ, since a flatter band nearby can outweigh that state.", "The rest of the states lies in shells that aren't named, such as most elements' outer s, or in no orbital, as between the atoms. Most metals' empty p shells aren't projected on, so their neighbours' counts and shares take in part of that weight.", "The remaining notes are on the crystal's structure and ground state.", "In our tests on oxides of divalent Mn or Ni, the gap in r²SCAN with a U was mostly too narrow, by up to 1.8 eV.", "r²SCAN+U can choose the wrong magnetic order, or give one to a crystal that really has none."], "caution": "The crystal's structure or ground state is in some doubt; see the notes after the results.", "structure": {"cell": {"a": 5.504, "c": 16.221}, "sites": [["K", "6c", 0, 0, 0.2249], ["Ni", "3a", 0, 0, 0], ["P", "6c", 0, 0, 0.4329], ["O", "18h", 0.155, 0.845, 0.5916]], "relaxed_in": "r²SCAN+U (U = 2.4 eV on Ni)", "starting_structure": "a calculated one from the Alexandria database"}, "values": {"filled_shells": {"K 3p": {"electrons_per_atom": 6.0, "centre_eV": -11.83, "lower_mark_eV": -12.0, "upper_mark_eV": -11.7}, "Ni 3d": {"electrons_per_atom": 8.2, "centre_eV": -2.86, "lower_mark_eV": -5.3, "upper_mark_eV": -1.2}, "P 3p": {"electrons_per_atom": 1.5, "centre_eV": -5.4, "lower_mark_eV": -8.9, "upper_mark_eV": -1.9}, "O 2p": {"electrons_per_atom": 5.1, "centre_eV": -3.14, "lower_mark_eV": -6.6, "upper_mark_eV": -1.0}}, "shares_within_0.3_eV_of_the_valence_band_top_percent": {"O 2p": 65, "P 3p": 10, "Ni 3d": 8, "the rest": 18}, "shares_within_0.3_eV_of_the_conduction_band_bottom_percent": {"Ni 3d": 87, "O 2p": 5, "P 3p": 2, "the rest": 6}, "shares_of_the_highest_filled_state_percent": {"O 2p": 66, "P 3p": 10, "Ni 3d": 7, "the rest": 17}, "shares_of_the_lowest_empty_state_percent": {"Ni 3d": 86, "O 2p": 5, "P 3p": 2, "the rest": 8}}, "ground_state": {"method": "r²SCAN+U", "program": "our DFT code", "energy_above_hull_meV_per_atom": 86, "magnetic_order": "antiferromagnetic"}, "notes_on_the_results": {"notes": ["The highest energy at which K 3p holds most of the states is −11.65 eV, and the next band begins 1.55 eV above that.", "The remaining notes are on the crystal's structure and ground state.", "The lowest calculated mixture of competing phases rests on the fitted energy of Ni, with which that metal's compounds are usually off by 0.1 eV for each of its atoms, and seldom by over 0.3. Alloys and other metal-rich compounds of Ni are left out in r²SCAN+U, and one of them might lower the mixture."]}, "run_times": {"this_property": ["Our DFT code, r²SCAN+U single point with density of states (22 atoms, 6×6×6 k-mesh, 12×12×12 k-mesh for the density of states, spin-polarised): 48 s on 16 vCPUs (AMD EPYC)."]}}